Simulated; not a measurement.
{"formula": "K2UNp2Te6", "space_group": "C2/m", "property": "band gap", "method": {"name": "HSE06, without phonons or spin–orbit coupling", "program": "dft", "known_error": "We have no test on such magnets, and in our tests on four magnetic dioxides of actinides HSE06 missed the measured gap by 0.3 eV on average."}, "notes": ["The least direct gap is taken within one spin.", "HSE06 with spin–orbit coupling isn't set up here for magnets.", "Spin–orbit coupling, which is left out, splits a partly filled f shell, and may change this gap markedly.", "Coordinates of k are in the reciprocal axes of the conventional cell.", "The remaining notes are on the crystal's structure and ground state.", "A partly filled 5f shell has several states in r²SCAN, and a calculation can end in one that is up to 0.1 eV per atom above the lowest, with another gap and another ranking of the magnetic orders. In our tests, r²SCAN's volumes for metals with moments on uranium, plutonium or americium ran from 6% too small to 15% too large.", "The ground state's moments on uranium and neptunium are the spins alone, without the orbital moments that spin–orbit coupling brings. The real moments on uranium and neptunium, and their order, may be quite different, and in many such metals they vanish.", "DFT can miss strong correlation in the 5f bands of uranium and neptunium, so the real states at the Fermi level may be quite different.", "r²SCAN+rVV10 can give a metal moments that are too large, or that the real one lacks, and can choose the wrong order."], "caution": "The crystal's structure or ground state is in some doubt; see the notes after the results.", "values": {"band_gap_eV": 1.23, "gap_type": "indirect", "valence_top_at": "Γ", "conduction_bottom_at": "zone-boundary point k = (0.5, 0.5, −0.5)", "least_direct_gap_eV": 1.48, "least_direct_gap_at": "zone-boundary point k = (0.5, 0.5, −0.5)", "band_gap_with_spin_orbit_eV": null}, "structure": {"cell": {"a": 7.837, "b": 13.42, "c": 8.564, "beta": 107.78}, "sites": [["K", "4g", 0, 0.169, 0], ["U", "2c", 0, 0, 0.5], ["Np", "4h", 0, 0.3336, 0.5], ["Te", "4i", 0.2584, 0, 0.2859], ["Te", "8j", 0.2369, 0.1623, 0.7135]], "relaxed_in": "r²SCAN+rVV10", "starting_structure": "a calculated one from the Alexandria database"}, "ground_state": {"method": "r²SCAN+rVV10", "program": "dft", "energy_above_hull_meV_per_atom": null, "band_gap_eV": 0.0, "band_gap_with_spin_orbit_eV": 0.0, "magnetic_order": "ferromagnetic", "kind_of_order_is_decided_in_this_method": false}, "notes_on_the_results": {"notes": ["Both edges belong to the majority spin.", "The structure was relaxed as a metal's, since r²SCAN+rVV10 leaves it no gap.", "The remaining notes are on the crystal's structure and ground state.", "The magnetic order is undecided, since an order that lay near or below parallel spins in rougher runs has no final run on this structure.", "The gap depends on the magnetic order: on the k-points of the final runs in r²SCAN+rVV10, an order with opposed spins at +15.1 meV per U or Np atom has a gap of about 0.4 eV, where the given order has none.", "The ground state's bands, in r²SCAN+rVV10, touch or overlap only slightly, and that functional can close a real gap."]}, "run_times": {"this_property": ["HSE06 single point with band energies, 2 runs (11 atoms, 48 k-points, bands at 7 k-points, spin-polarised): 2.5 to 7.5 h each on 32 vCPUs.", "PBEsol+U single point, 2 runs (11 atoms, 8 k-points, spin-polarised): 50 s to 7.2 min each on 4 vCPUs (Intel Xeon).", "PBEsol+U search for the lowest filling of the orbitals (11 atoms, 8 k-points, spin-polarised, light settings): 13 min on 4 vCPUs (Intel Xeon).", "Together these used 321 vCPU-hours."]}}